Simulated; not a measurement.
{"formula": "TiIr", "space_group": "P4/mmm", "property": "shifts of the vibrations at Γ with pressure", "method": {"name": "harmonic modes at Γ, from force constants by perturbation theory in r²SCAN, in cells with 2% less and more volume, with the shape and atoms relaxed", "program": "The DFT code, with our own scripts for the modes and their slopes", "known_error": "In our only test on a metal, Sb, the slope was nearly twice the measured one, while in 14 insulators without moments, half of 62 measured slopes, all under 10 cm⁻¹ per GPa, were met within 0.4."}, "notes": ["A Grüneisen parameter is −d ln ν/d ln V, and a slope is that times the frequency over the bulk modulus, both at zero pressure and 0 K.", "In our tests, two codes' Grüneisen parameters differed by up to 0.15 for lines above 170 cm⁻¹, and mostly by up to 0.4 for those from 90 to 150, and none under 90 was compared.", "The k-points can move a metal's low modes far: in our tests a denser mesh raised one by half in one metal, and made a large imaginary one real in another.", "The values leave out spin–orbit coupling.", "The remaining notes are on the crystal's structure and ground state.", "A real form can lie above another if it is made at high pressure or temperature. DFT can also misrank two forms, as r²SCAN puts rutile above anatase, and hcp Co above bcc."], "caution": "Some of these results are doubtful; see the notes after them.", "structure": {"cell": {"a": 2.925, "c": 3.475}, "sites": [["Ti", "1a", 0, 0, 0], ["Ir", "1d", 0.5, 0.5, 0.5]], "relaxed_in": "r²SCAN", "starting_structure": "a measured one from the Crystallography Open Database"}, "values": {"highest_mode_slope_cm-1_per_GPa": 2.6, "highest_mode_gruneisen_parameter": 3.25, "least_gruneisen_parameter_of_modes_from_50_cm-1": 2.92, "modes": [{"frequency_cm-1": 187, "symmetry": "Eu", "allowed_in": "infrared", "gruneisen_parameter": 2.92, "slope_cm-1_per_GPa": 2.2, "kinetic_energy_and_motion": "Ti 80%, Ir 20%"}, {"frequency_cm-1": 200, "symmetry": "A2u", "allowed_in": "infrared", "gruneisen_parameter": 3.25, "slope_cm-1_per_GPa": 2.6, "kinetic_energy_and_motion": "Ti 80%, Ir 20%"}], "bulk_modulus_GPa": 245, "percent_change_of_axes_for_1_percent_of_volume": {"a": 0.33, "c": 0.34}}, "ground_state": {"method": "r²SCAN", "program": "dft", "energy_above_hull_meV_per_atom": 24, "magnetic_order": "none"}, "notes_on_the_results": {"notes": ["If it's really a metal, free electrons largely hide the infrared lines.", "Its harmonic spectrum, by frozen waves, has a mode of 90i cm⁻¹ at R, so the crystal may distort at 0 K, and all of this is for the undistorted structure.", "The remaining notes are on the crystal's structure and ground state.", "The crystal lies 24 meV per atom above another structure of this formula, one from OQMD in space group Cmmm."]}, "run_times": {"this_property": ["r²SCAN relaxation in a fixed cell, 5 runs (2 atoms, 6,656 k-points, 1 step): 11 to 16 s each on 4 vCPUs (AMD EPYC), summing to 69 s.", "r²SCAN DFPT Γ-point phonons with their ground state, 3 runs (2 atoms, 6,292 k-points): 55 to 78 s each on 16 vCPUs (AMD EPYC), summing to 3.4 min.", "Together these used 58 vCPU-minutes."]}}